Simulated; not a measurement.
{"formula": "Li3Mn2USe6", "space_group": "C2/m", "property": "refractive index and optical absorption", "method": {"name": "r²SCAN by independent particles, moved to HSE06's gap, without excitons, local fields, phonons or spin–orbit coupling", "program": "dft", "known_error": "We have no test on magnets, and in our tests on 54 other crystals with direct gaps over 1.2 eV, it missed the refractive index measured below the gap by 3% on average."}, "notes": ["Spin–orbit coupling, which is left out, splits a partly filled f shell, and may change the gap and this spectrum markedly.", "HSE06 can hold up moments and open a false gap in a compound that is really a metal, as many with one d electron or a mixed valence are.", "The onsets share the error of HSE06's gap. We have no test on such magnets, and in our tests on four magnetic dioxides of actinides HSE06 missed the measured gap by 0.3 eV on average.", "Coordinates of k are in the reciprocal axes of the conventional cell.", "The remaining notes are on the crystal's structure and ground state.", "A partly filled 5f shell has several states in r²SCAN, and a calculation can end in one that is up to 0.1 eV per atom above the lowest, with another gap and another ranking of the magnetic orders.", "The ground state's moments on uranium are the spins alone, without the orbital moments that spin–orbit coupling brings. The real moments on uranium, and their order, may be quite different, or they may vanish.", "r²SCAN puts the filled 5f levels of uranium too high and the empty ones too low, so the real gap may be much wider than r²SCAN's.", "r²SCAN can choose the wrong magnetic order, or give one to a crystal that really has none."], "caution": "Some of these results are doubtful; see the notes after them.", "structure": {"cell": {"a": 6.713, "b": 11.625, "c": 6.808, "beta": 109.13}, "sites": [["Li", "2a", 0, 0, 0], ["Li", "4g", 0, 0.3367, 0], ["Mn", "4h", 0, 0.1673, 0.5], ["U", "2d", 0, 0.5, 0.5], ["Se", "4i", 0.2424, 0, 0.7432], ["Se", "8j", 0.2498, 0.1692, 0.2551]], "relaxed_in": "r²SCAN", "starting_structure": "a calculated one from the Alexandria database"}, "values": {"refractive_index_at_long_wavelengths": 2.86, "electronic_permittivity": 8.2, "refractive_index_at_589_nm": 2.39, "refractive_index_at_589_nm_by_polarisation": {"along a": 2.35, "along b": 2.41, "perpendicular to the ab plane": 2.47}, "birefringence_at_long_wavelengths": 0.258, "birefringence_at_589_nm": 0.12, "abbe_number": null, "onset_of_direct_absorption_at_1_per_μm_eV": 1.32, "onset_above_band_gap_eV": 0.19, "onset_of_direct_absorption_at_10_per_μm_eV": 1.61, "direct_absorption_at_589_nm_per_μm": 21, "efficiency_of_an_ideal_solar_cell_0.5_μm_thick_by_direct_absorption_percent": 28.5}, "ground_state": {"method": "r²SCAN", "program": "dft", "energy_above_hull_meV_per_atom": 0, "magnetic_order": "ferromagnetic", "kind_of_order_is_decided_in_this_method": false}, "notes_on_the_results": {"notes": ["Every transition is moved up by 0.74 eV, which makes the least direct gap 1.19 eV, as in HSE06. The band gap in HSE06 is 1.14 eV, and without phonons nothing is absorbed between the two.", "The transition across r²SCAN's least direct gap, at a point near k = (0.29, 0.04, 0.37), is weak: its Kane energy 2|p|²/m is 0.05 eV, as a mean over polarisations. The first transition at that point whose mean Kane energy is 1 eV or more lies 2.88 eV higher.", "Some polarisation reaches 1 per μm at 1.22 eV, and at 1.36 eV all of them do, a spread of 0.14 eV. The first polarisation lies along b and the last at 34° from c, 90° apart.", "Up to 8 eV, the mean ε₂, smoothed by 0.1 eV, has peaks of 6.4 at 1.9 eV and 7.9 at 4.2 eV.", "Light of 589 nm lies above the direct gap, so the index there is the real part of a complex one, which we haven't tested and which can change fast with the wavelength. The mean index doesn't rise from 656 nm to 486, where it is 3.02 and 2.39, so it has no Abbe number.", "Sunlight (AM1.5G) offers 42.9 mA/cm² above the band gap of 1.14 eV, of which a film 500 nm thick on a mirror, with no reflection at its front, absorbs 36.7 by direct transitions. With only the radiative loss of a perfect absorber with that gap, a film's efficiency would be 28.5%. That is as uncertain as the absorption near the edge.", "The shift exceeds the gap that it corrects, so the strength of the absorption near the edge is uncertain. Where that absorption is strong, the index is uncertain too, even at long wavelengths. In a magnet one shift for all transitions is crude, and those within an ion's own shell, which colour many such crystals, are missing. With uranium, spin–orbit coupling could lower the edge by anything from almost nothing to about 1.2 eV, and no value from this spectrum is corrected for that. If p, d or f levels of uranium form a band edge, spin–orbit coupling mixes them, which can brighten a weak or forbidden transition, though not one that parity forbids, and can shrink the spread between polarisations. r²SCAN misplaces the f levels of uranium, so the transitions from or to them are unreliable.", "The remaining notes are on the crystal's structure and ground state.", "The magnetic order is undecided, since the lowest states are too close to rank with confidence.", "The gap depends on the order: in r²SCAN and on the same k-points, another state, with opposed spins and no net moment, has a gap that is 0.16 eV wider."]}, "run_times": {"this_property": ["HSE06 single point with band energies, 2 runs (12 atoms, 3×3×3 k-mesh, bands at 11 k-points, spin-polarised): 3.2 to 4.5 min each on 16 vCPUs.", "PBEsol+U single point, 3 runs (12 atoms, 12 k-points, spin-polarised): 21 s to 1.8 min each on 4 vCPUs (Intel Xeon), summing to 3.2 min.", "PBEsol+U search for the lowest filling of the orbitals (12 atoms, 12 k-points, spin-polarised, light settings): 4.7 min on 4 vCPUs (Intel Xeon).", "r²SCAN single point with independent-particle optics, 2 runs (12 atoms, 192 k-points, spin-polarised): 72 s (1 k-point for the optics, 38 empty bands) and 17 min (71 empty bands, k·p interpolation between the k-points) on 16 vCPUs (Intel Xeon).", "Together these used 7.4 vCPU-hours."]}}